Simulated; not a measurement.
{"material": "amorphous SiO₂/largely crystalline HfO₂ with an oxide layer of 50% Li and 50% Sn, at 3.6×10¹⁴ cations/cm²", "family": "thinner and thicker dipole layers between amorphous silica and largely crystalline hafnia", "design": {"dopant": "Sn", "codopant": "Li", "share": 50, "cations": 4}, "added_cations_1e14_per_cm2": {"Li": 1.81, "Sn": 1.81}, "method": "Learned potentials made this structure. NEP89 quenched the two films, and PET-MAD relaxed them, and then, with every mass set to 25 u, melted the middle of the stack at 5000 K, held it at 3200 K for 4.5 ps, cooled it to 1400 K in 9 ps and then to 100 K, and relaxed it. r²SCAN at 500 eV (PAW, Γ point, dipole correction) then relaxed it for up to 12 steps, towards 0.12 eV/Å. Atoms tagged 0 stayed where the potentials put them, and those tagged 2 moved as one body. The undoped stacks' and crystalline oxides' values were calculated beforehand in the DFT code, with the same PAW files. A threshold shift is the vacuum step of a blank, which is the same stack with a layer of HfO₂, less this stack's. The blank's layer has as many cations as this one. What HSE06 adds to the blank is taken from a blank with eight. No cell was tested for whether bonds still join the silica to the hafnia.", "check_against_measurements": "At this dose the method failed its check. With La, Al and Y, mean shifts from the blank were 0.165 V off, where predicting no shift gives 0.166, though the three came out in the measured order. From the stack with no layer, which wasn't the check's zero, they were 0.05 V off. The measured values were interpolated or scaled from other doses, and the other elements and quantities are unchecked at this one. No measured shift was compared for Li. No measured shift was compared for Sn.", "limits": "There is no silicon channel, gate metal or fixed charge, and the layer was put at the interface by hand. The potentials have no explicit long-range electrostatics. PET-MAD's energies favour large dipoles more than r²SCAN's do, so it probably exaggerates differences between layers. The slab's free faces can set its gap. The melt's height is fixed by an assumed volume for each oxide, which the added thickness mostly repeats.", "note": "This is one small glass. Its step scatters from glass to glass by 0.6 to 1.2 V, depending on the layer, so only the mean of many is a prediction. A state's shares are as the DFT code divides it among the atoms, and another division would give other shares.", "zero_of_the_shifts": "The blank only adds HfO₂ to HfO₂, which should shift nothing, yet its vacuum step lies 0.21 ± 0.05 V from that of the stack with no layer, for an unknown cause. So the zero of these shifts is unsure by about that much, and those from the blank were mostly more negative than the measured ones.", "threshold_shift_of_all_cells_V": {"mean": -0.306, "standard_error": 0.077, "cells": 124, "mean_from_the_stack_with_no_layer": -0.094}, "left_out_of_the_mean_because": "the gap was under 0.2 eV", "r2SCAN": {"vacuum_step_hafnia_less_silica_eV": -0.559, "slab_gap_eV": 0.015, "highest_filled_state_shares": {"O": 0.91, "Si": 0.01, "Hf": 0.03, "Li": 0.0, "Sn": 0.05}, "lowest_empty_state_shares": {"O": 0.57, "Si": 0.03, "Hf": 0.0, "Li": 0.0, "Sn": 0.39}, "threshold_shift_V": -1.228, "largest_force_left_eV_per_angstrom": 0.111, "dopants": {"Li": {"effective_coordination_number": 3.24, "oxygen_bond_angstrom": 1.985, "share_of_its_oxygens_on_Si": 0.43, "share_of_its_oxygens_on_Hf": 0.71}, "Sn": {"effective_coordination_number": 3.46, "oxygen_bond_angstrom": 1.955, "share_of_its_oxygens_on_Si": 0.86, "share_of_its_oxygens_on_Hf": 0.14}}, "Si_O_Si_bridges": 38, "oxygens_on_one_Si": 20, "O_O_bonds": 0}, "structure_from_the_learned_potentials": {"cell_angstrom": [10.5, 10.5, 28.0], "elements": "O O O O O Si Si O Si Si Si Si O O O O O O Si O O O Si O Si Si O Si Si O O O O O O Si O O O O Si O O O O Si Si Si O O O Si Si Si O O O O O O O Si O O O Si O O Si Si O O Hf O O O Hf Hf O O O O Hf O O Hf O O Hf O Hf O O O Hf O O O O O Hf Hf O O O O O O O Hf O O O O O O O Hf Hf Hf Hf O O O O O Hf O O Hf Hf O O Hf Hf O O Hf Hf O Hf Hf O O O Li Li Sn O O O O Sn", "tags": "000111011101001011000011101100111010001100010100101011000010011110001111122112112121112111222211122221122222211211121122211122222212112112111221111111111", "positions_angstrom": [[0.65, 7.372, 8.878], [7.923, 1.244, 9.107], [8.606, 9.774, 6.094], [10.491, 4.215, 12.279], [9.563, 1.784, 13.044], [6.253, 4.556, 11.306], [7.054, 9.508, 6.536], [6.95, 5.995, 11.369], [8.17, 2.83, 9.491], [6.378, 4.697, 14.368], [3.577, 5.791, 7.469], [4.191, 10.422, 16.231], [9.646, 9.429, 8.401], [1.666, 3.479, 5.542], [9.015, 7.948, 10.583], [0.365, 2.667, 7.64], [2.494, 9.249, 13.142], [4.765, 5.072, 14.599], [6.63, 6.561, 7.272], [2.725, 1.775, 7.163], [2.504, 6.864, 6.87], [7.392, 6.573, 8.716], [10.217, 2.654, 11.863], [1.113, 1.92, 11.471], [6.0, 9.741, 13.785], [6.426, 0.661, 8.844], [5.532, 0.285, 10.096], [8.32, 3.14, 16.094], [10.016, 9.482, 6.833], [9.395, 3.806, 5.769], [9.477, 2.807, 10.413], [6.973, 3.418, 10.394], [3.763, 8.611, 10.511], [0.58, 0.2, 6.65], [2.862, 2.902, 9.802], [1.262, 1.297, 7.653], [8.175, 3.65, 8.082], [7.003, 2.709, 5.843], [9.742, 3.627, 15.45], [4.777, 4.623, 10.609], [0.353, 3.848, 6.493], [1.536, 0.612, 9.082], [5.041, 6.431, 7.56], [3.251, 0.595, 11.129], [3.737, 4.37, 6.723], [4.03, 6.146, 15.531], [5.783, 1.675, 6.152], [3.136, 2.977, 6.158], [4.864, 1.246, 16.804], [4.432, 2.27, 5.425], [2.592, 10.492, 15.967], [7.929, 3.869, 6.495], [3.242, 4.448, 10.176], [2.178, 1.509, 10.352], [6.676, 9.743, 8.109], [6.801, 7.912, 6.367], [5.627, 1.62, 7.786], [6.175, 0.134, 5.71], [6.289, 4.09, 12.85], [0.434, 5.36, 7.11], [0.163, 8.031, 6.417], [10.187, 8.491, 9.615], [0.668, 9.219, 10.674], [5.625, 3.924, 17.536], [5.185, 6.677, 16.664], [0.928, 6.899, 7.323], [2.892, 5.455, 8.9], [7.207, 5.324, 6.385], [4.459, 10.024, 11.031], [1.248, 5.194, 12.574], [2.398, 4.921, 11.462], [0.935, 6.808, 12.297], [1.027, 4.324, 15.925], [1.535, 0.107, 20.562], [10.279, 8.212, 22.572], [8.284, 3.775, 17.578], [2.774, 7.815, 17.262], [3.282, 1.524, 21.046], [10.181, 9.341, 13.672], [1.728, 2.717, 16.836], [6.784, 0.154, 22.517], [0.198, 1.946, 18.876], [10.28, 6.772, 21.049], [8.531, 9.23, 16.034], [6.674, 1.432, 18.906], [7.861, 0.157, 17.761], [5.031, 7.887, 20.759], [0.261, 0.257, 15.784], [1.136, 0.616, 17.643], [4.885, 10.263, 14.81], [5.032, 9.36, 22.147], [8.542, 5.358, 20.563], [3.281, 0.154, 22.519], [8.528, 7.884, 20.761], [7.056, 7.645, 16.058], [9.722, 10.16, 18.192], [6.813, 9.014, 17.821], [6.778, 8.213, 22.575], [5.031, 2.638, 20.755], [6.783, 5.403, 22.518], [5.032, 4.109, 22.146], [1.618, 3.484, 18.778], [7.312, 0.148, 13.678], [10.284, 5.403, 22.522], [3.282, 5.405, 22.52], [3.282, 8.214, 22.573], [8.543, 0.107, 20.563], [1.534, 5.357, 20.563], [10.284, 0.152, 22.52], [8.731, 5.486, 18.412], [10.098, 6.998, 18.955], [8.532, 2.635, 20.76], [0.388, 4.788, 17.817], [2.975, 1.527, 18.873], [0.902, 7.743, 16.024], [1.531, 7.885, 20.762], [6.435, 8.301, 14.316], [1.38, 9.271, 14.736], [3.28, 6.774, 21.048], [6.779, 6.774, 21.049], [1.532, 9.359, 22.148], [3.408, 6.884, 18.91], [4.219, 9.222, 17.348], [3.538, 4.0, 18.937], [5.036, 0.111, 20.562], [10.284, 2.962, 22.57], [8.532, 9.358, 22.148], [6.78, 2.964, 22.572], [1.534, 2.635, 20.758], [1.534, 4.108, 22.147], [10.016, 8.304, 17.399], [3.284, 2.963, 22.572], [8.309, 1.477, 16.192], [4.932, 5.506, 18.408], [6.781, 1.525, 21.047], [7.027, 3.434, 15.168], [8.717, 6.744, 16.862], [8.535, 4.109, 22.147], [4.875, 2.356, 18.379], [6.821, 6.228, 18.907], [9.114, 0.369, 14.436], [10.283, 1.522, 21.046], [5.033, 5.36, 20.561], [1.461, 9.114, 18.037], [5.263, 9.664, 12.351], [9.702, 7.988, 12.415], [5.253, 9.249, 18.96], [6.996, 7.68, 10.326], [7.214, 5.967, 14.852], [1.669, 4.952, 14.104], [3.338, 7.574, 15.188], [2.907, 5.519, 16.571], [2.105, 8.265, 11.552]]}, "structure_after_r2SCAN": {"cell_angstrom": [10.5, 10.5, 28.0], "elements": "O O O O O Si Si O Si Si Si Si O O O O O O Si O O O Si O Si Si O Si Si O O O O O O Si O O O O Si O O O O Si Si Si O O O Si Si Si O O O O O O O Si O O O Si O O Si Si O O Hf O O O Hf Hf O O O O Hf O O Hf O O Hf O Hf O O O Hf O O O O O Hf Hf O O O O O O O Hf O O O O O O O Hf Hf Hf Hf O O O O O Hf O O Hf Hf O O Hf Hf O O Hf Hf O Hf Hf O O O Li Li Sn O O O O Sn", "tags": "000111011101001011000011101100111010001100010100101011000010011110001111122112112121112111222211122221122222211211121122211122222212112112111221111111111", "positions_angstrom": [[0.65, 7.372, 8.878], [7.923, 1.244, 9.107], [8.606, 9.774, 6.094], [10.502, 4.233, 12.21], [9.519, 1.831, 13.026], [6.21, 4.567, 11.283], [7.054, 9.508, 6.536], [6.828, 6.069, 11.41], [8.185, 2.831, 9.488], [6.284, 4.767, 14.34], [3.577, 5.791, 7.469], [4.169, 10.477, 16.189], [9.646, 9.429, 8.401], [1.666, 3.479, 5.542], [8.994, 8.015, 10.587], [0.365, 2.667, 7.64], [2.473, 9.313, 13.087], [4.684, 5.176, 14.54], [6.63, 6.561, 7.272], [2.725, 1.775, 7.163], [2.504, 6.864, 6.87], [7.392, 6.573, 8.716], [10.212, 2.663, 11.849], [1.103, 1.894, 11.491], [5.966, 9.769, 13.766], [6.426, 0.661, 8.844], [5.547, 0.258, 10.092], [8.277, 3.233, 16.045], [10.016, 9.482, 6.833], [9.395, 3.806, 5.769], [9.507, 2.798, 10.378], [7.027, 3.48, 10.405], [3.762, 8.624, 10.477], [0.58, 0.2, 6.65], [2.81, 2.918, 9.799], [1.262, 1.297, 7.653], [8.175, 3.65, 8.082], [7.003, 2.709, 5.843], [9.68, 3.728, 15.376], [4.777, 4.599, 10.53], [0.353, 3.848, 6.493], [1.536, 0.612, 9.082], [5.041, 6.431, 7.56], [3.275, 0.635, 11.109], [3.737, 4.37, 6.723], [3.953, 6.244, 15.495], [5.783, 1.675, 6.152], [3.136, 2.977, 6.158], [4.927, 1.242, 16.787], [4.432, 2.27, 5.425], [2.572, 10.609, 15.944], [7.929, 3.869, 6.495], [3.218, 4.45, 10.169], [2.157, 1.516, 10.356], [6.676, 9.743, 8.109], [6.801, 7.912, 6.367], [5.627, 1.62, 7.786], [6.175, 0.134, 5.71], [6.223, 4.139, 12.826], [0.434, 5.36, 7.11], [0.163, 8.031, 6.417], [10.216, 8.512, 9.608], [0.678, 9.208, 10.685], [5.548, 3.975, 17.472], [5.121, 6.734, 16.617], [0.928, 6.899, 7.323], [2.892, 5.455, 8.9], [7.207, 5.324, 6.385], [4.443, 10.035, 11.022], [1.237, 5.217, 12.546], [2.439, 4.958, 11.478], [0.9, 6.819, 12.231], [0.96, 4.409, 15.906], [1.492, 0.155, 20.516], [10.237, 8.26, 22.526], [8.217, 3.885, 17.514], [2.704, 7.887, 17.257], [3.24, 1.571, 20.999], [10.174, 9.399, 13.662], [1.664, 2.819, 16.804], [6.741, 0.202, 22.471], [0.151, 2.039, 18.84], [10.238, 6.82, 21.002], [8.45, 9.34, 15.993], [6.645, 1.522, 18.869], [7.793, 0.261, 17.718], [4.988, 7.934, 20.712], [0.223, 0.312, 15.759], [1.108, 0.724, 17.632], [4.811, 10.314, 14.731], [4.989, 9.408, 22.101], [8.5, 5.406, 20.517], [3.239, 0.202, 22.472], [8.486, 7.932, 20.715], [6.989, 7.741, 16.105], [9.654, 10.268, 18.15], [6.768, 9.094, 17.802], [6.735, 8.26, 22.529], [4.988, 2.686, 20.709], [6.74, 5.451, 22.471], [4.989, 4.157, 22.1], [1.56, 3.591, 18.768], [7.271, 0.179, 13.659], [10.242, 5.451, 22.476], [3.239, 5.453, 22.474], [3.24, 8.262, 22.527], [8.5, 0.154, 20.517], [1.491, 5.405, 20.517], [10.241, 0.2, 22.474], [8.685, 5.577, 18.374], [10.05, 7.094, 18.897], [8.489, 2.683, 20.714], [0.323, 4.878, 17.786], [2.922, 1.574, 18.8], [0.838, 7.839, 15.995], [1.488, 7.933, 20.716], [6.379, 8.334, 14.332], [1.378, 9.351, 14.724], [3.237, 6.822, 21.001], [6.736, 6.822, 21.002], [1.489, 9.407, 22.102], [3.359, 6.938, 18.865], [4.189, 9.255, 17.279], [3.486, 4.055, 18.899], [4.994, 0.159, 20.516], [10.241, 3.01, 22.524], [8.489, 9.406, 22.101], [6.737, 3.012, 22.525], [1.492, 2.683, 20.712], [1.491, 4.156, 22.101], [9.961, 8.417, 17.367], [3.241, 3.011, 22.526], [8.27, 1.576, 16.146], [4.881, 5.554, 18.373], [6.738, 1.573, 21.001], [6.958, 3.53, 15.144], [8.657, 6.842, 16.814], [8.492, 4.157, 22.101], [4.832, 2.41, 18.34], [6.771, 6.298, 18.837], [9.085, 0.407, 14.43], [10.24, 1.57, 21.0], [4.99, 5.407, 20.515], [1.409, 9.208, 17.999], [5.296, 9.597, 12.295], [9.779, 8.068, 12.426], [5.199, 9.286, 18.943], [7.061, 7.644, 10.307], [7.149, 6.036, 14.797], [1.633, 5.014, 14.078], [3.262, 7.674, 15.151], [2.831, 5.615, 16.527], [2.127, 8.246, 11.555]]}, "run_times": ["melt and quench of 2 cells with the learned potential PET-MAD, 64 runs (153 atoms): 2,410 to 6,810 s each on 4 vCPUs (AMD EPYC, Intel Xeon).", "r²SCAN relaxation, 128 runs (153 atoms): 100 to 807 s each on 16 vCPUs (AMD EPYC, Intel Xeon).", "HSE06 single point, 4 runs (153 atoms): 536 to 932 s each on 16 vCPUs (AMD EPYC, Intel Xeon)."]}